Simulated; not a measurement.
{"formula": "Sc6MoO12", "space_group": "R-3", "property": "point defect", "of": {"defect": "N on O's site", "site": ["O", "18f", 0.0251, 0.185, 0.8798]}, "method": {"name": "HSE06 supercell at one k-point, with the atoms held where r²SCAN left them after a search in PBEsol, and corrected for its size", "program": "VASP 6.6.1, with our DFT code for the band gap and the permittivities, and pydefect 0.10.1 for the correction"}, "notes": ["VASP then ran HSE06 on six of the defect's structures and on the perfect cell, with the atoms held. Those are the states that were stable in r²SCAN or might become so, and the hybrid hasn't tested any other charge. The valence-band top is the perfect cell's highest level, moved by r²SCAN's step from its k-point to the true top, and the gap of 3.8 eV is HSE06's by our DFT code.", "In such a compound of Mo, HSE06's gap may be too wide as well as too narrow, and the levels' depths err with it.", "The remaining notes are on the crystal's structure and ground state.", "The gap in r²SCAN is typically 20 to 30% too narrow, by our tests."], "caution": "Some of these results are doubtful; see the notes after them.", "structure": {"cell": {"a": 9.228, "c": 8.729}, "sites": [["Sc", "18f", 0.0336, 0.2504, 0.6391], ["Mo", "3a", 0, 0, 0], ["O", "18f", 0.0251, 0.185, 0.8798], ["O", "18f", 0.0245, 0.217, 0.3946]], "relaxed_in": "r²SCAN", "starting_structure": "a calculated one from the Alexandria database"}, "values": {"host_band_gap_eV": 3.8, "stable_charges": [3, -1], "further_charges_may_be_stable": true, "transition_levels": [{"charges": "+3/-1", "above_valence_band_eV": 1.91, "below_conduction_band_eV": 1.89}]}, "ground_state": {"method": "r²SCAN", "program": "our DFT code", "energy_above_hull_meV_per_atom": 9, "magnetic_order": "none"}, "notes_on_the_results": {"notes": ["Charges from +3 to −1 were calculated, in a supercell of 114 atoms whose images lie 11.0 Å apart. There, at one mean-value k-point, away from Γ, VASP relaxed 17 defect structures with PBEsol, and then, with r²SCAN, the best at each charge that the defect held. A relaxation stops, often at its first step in the second functional, once it is predicted to gain under 4 meV more in the first or 8 meV in the second, and that gain is counted. One that runs out of steps may have up to 50 meV left. The size correction (after Kumagai and Oba) uses a static permittivity of 26 to 48 by axis. Of two sites it is on the one that is lowest at a charge of −1, by 1.32 eV in PBEsol. Its other charges were started only there, and on another site its levels may differ.", "As the Fermi level rises through the gap, the defect's charge goes from +3 to −1. (+3/−1) lies 1.91 eV above the valence-band top and 1.89 eV below the conduction-band bottom. It takes more than one electron at once (negative U), and there the charge +2 lies 0.33 eV higher, +1 lies 0.32 eV higher and 0 lies 0.84 eV higher.", "Counting from the valence-band top, the study from r²SCAN's energies, in the same gap, has (+3/−1) at 1.72 eV.", "At a charge of −1, it has 1 Mo at 1.74 Å and 2 Sc at 2.20 to 2.31 Å, where O had 1 Mo at 1.92 Å and 2 Sc at 2.18 to 2.21 Å. At a charge of +3, it has 2 O at 1.40 to 1.47 Å, 1 Mo at 1.97 Å and 1 Sc at 2.27 Å, where O had 1 Mo at 1.92 Å and 2 Sc at 2.18 to 2.21 Å (of which 1 Sc is now 3.66 Å away), and lies 1.4 Å off the site, and one O atom has moved 0.8 Å towards the defect's site.", "At a charge of −1, HSE06 leaves a force of 1.2 eV/Å, net of any in the perfect cell, on an atom, so that state might gain up to some tenths of an eV by relaxing.", "No charge more positive than +3 was calculated, though it may reach one, so a level may be missing. Only the nearest neighbours are listed, so longer bonds may be left out."], "on_the_method": {"known_error": "Only two deep acceptors' levels were checked, which were 0.06 and 0.13 eV deeper than measured."}}, "run_times": {"this_property": ["Our DFT code, r²SCAN single point (19 atoms, 54 k-points): 12 s on 4 vCPUs (Intel Xeon 6975P-C).", "Our DFT code, HSE06 single point with band energies (19 atoms, 54 k-points, bands at 6 k-points): 1.7 min on 16 vCPUs (AMD EPYC).", "Our DFT code, r²SCAN single point with band energies (19 atoms, 100 k-points, bands at 4 k-points): 14 s on 4 vCPUs (Intel Xeon Platinum 8488C).", "Our DFT code, r²SCAN DFPT Γ-point phonons, permittivity and Born charges with their ground state (19 atoms, 81 k-points, further k-points of its own for the field's response): 41 s on 16 vCPUs (AMD EPYC).", "pydefect, finite-size charge corrections, 31 runs: 2 to 5 s each on 4 vCPUs, summing to 79 s.", "Its runs, timed or not, include those on the perfect crystal, and the semilocal search for the defect's structures."]}}